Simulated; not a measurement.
{"formula": "C10H7ClN4O7", "space_group": "P-1", "property": "orbital make-up of the electronic states", "method": {"name": "r²SCAN+rVV10, with Löwdin's projections of the states", "program": "our DFT code", "known_error": "In our tests on 61 crystals, our DFT code and VASP agreed within 0.05 eV on a centre and 1 point on a share nine times in ten, but another choice of orbitals often changes a share by 10 to 60% of itself, and typically moves a centre by 0.1 eV, or by 0.3 for an early metal's d and 0.7 for a metal's p."}, "notes": ["Our DFT code projects the states on free atoms' orbitals, made orthogonal by Löwdin's method, and our own script averages over energy, so counts and shares are approximate.", "A shell's centre is the mean energy of the middle 80% of its filled states, over all its element's atoms, and its marks are the means around their 10% and 90% points. Its count includes its share of the bonds, so a formally empty shell has one too.", "What a shell has below the lowest energy that is counted, as in the 2s bands of N, O and F, is left out, so its count can be short.", "Energies are from the valence-band top, and states are counted down to −12 eV. A shell may have gaps between its marks, so its centre is a mean and needn't be a level. Weight in a distant band can pull a mark far out, and the centre too.", "The shares of the highest filled and the lowest empty state are means over any states that are degenerate with them. Those within 0.3 eV can differ, since a flatter band nearby can outweigh that state.", "The rest of the states lies in shells that aren't named, such as most elements' outer s, or in no orbital, as between the atoms.", "The remaining notes are on the crystal's structure and ground state.", "In a crystal of molecules, the gap in r²SCAN+rVV10 was typically 35 to 45% narrower than by G₀W₀ in our tests."], "caution": "The crystal's structure or ground state is in some doubt; see the notes after the results.", "structure": {"cell": {"a": 7.127, "b": 9.334, "c": 9.227, "alpha": 83.56, "beta": 86.75, "gamma": 90.1}, "sites": [["C", "2i", 0.0041, 0.2179, 0.3701], ["C", "2i", 0.0106, 0.0025, 0.7487], ["C", "2i", 0.0812, 0.0847, 0.3389], ["C", "2i", 0.1745, 0.955, 0.8097], ["C", "2i", 0.1648, 0.7412, 0.6927], ["C", "2i", 0.1938, 0.5664, 0.1094], ["C", "2i", 0.2394, 0.2635, 0.5123], ["C", "2i", 0.2556, 0.8223, 0.7835], ["C", "2i", 0.2583, 0.0422, 0.4009], ["C", "2i", 0.3398, 0.6095, 0.2057], ["H", "2i", 0.0478, 0.8946, 0.2288], ["H", "2i", 0.0892, 0.4027, 0.0308], ["H", "2i", 0.3144, 0.5508, 0.3142], ["H", "2i", 0.3082, 0.3284, 0.5841], ["H", "2i", 0.3363, 0.7249, 0.2128], ["H", "2i", 0.4538, 0.1156, 0.5347], ["H", "2i", 0.4788, 0.5793, 0.1636], ["O", "2i", 0.0815, 0.6518, 0.0518], ["O", "2i", 0.1956, 0.4281, 0.092], ["O", "2i", 0.1902, 0.4962, 0.7389], ["O", "2i", 0.299, -0.0126, 0.0275], ["O", "2i", 0.2785, 0.174, 0.8652], ["O", "2i", 0.3424, 0.9299, 0.3817], ["O", "2i", 0.3648, 0.6061, 0.5601], ["N", "2i", 0.0823, 0.3068, 0.4584], ["N", "2i", 0.2593, 0.0458, 0.9081], ["N", "2i", 0.2463, 0.6033, 0.6608], ["N", "2i", 0.3273, 0.1395, 0.4866], ["Cl", "2i", 0.4612, 0.7617, 0.8529]], "relaxed_in": "r²SCAN+rVV10", "starting_structure": "a measured one from the Crystallography Open Database"}, "values": {"filled_shells": {"C 2p": {"electrons_per_atom": 2.4, "centre_eV": -5.02, "lower_mark_eV": -9.3, "upper_mark_eV": -1.2}, "H 1s": {"electrons_per_atom": 0.6, "centre_eV": -5.3, "lower_mark_eV": -9.2, "upper_mark_eV": -2.7}, "O 2p": {"electrons_per_atom": 4.5, "centre_eV": -3.28, "lower_mark_eV": -8.0, "upper_mark_eV": -0.7}, "N 2p": {"electrons_per_atom": 2.7, "centre_eV": -5.65, "lower_mark_eV": -9.5, "upper_mark_eV": -0.7}, "Cl 3p": {"electrons_per_atom": 5.0, "centre_eV": -2.96, "lower_mark_eV": -6.5, "upper_mark_eV": -0.9}}, "shares_within_0.3_eV_of_the_valence_band_top_percent": {"O 2p": 48, "C 2p": 34, "N 2p": 15, "Cl 3p": 1, "H 1s": 1, "the rest": 2}, "shares_within_0.3_eV_of_the_conduction_band_bottom_percent": {"O 2p": 49, "N 2p": 32, "C 2p": 15, "the rest": 4}, "shares_of_the_highest_filled_state_percent": {"C 2p": 41, "O 2p": 31, "N 2p": 26, "Cl 3p": 1, "the rest": 1}, "shares_of_the_lowest_empty_state_percent": {"O 2p": 42, "C 2p": 28, "N 2p": 27, "the rest": 3}}, "ground_state": {"method": "r²SCAN+rVV10", "program": "our DFT code", "energy_above_hull_meV_per_atom": 430, "magnetic_order": "none"}, "notes_on_the_results": {"notes": ["The remaining notes are on the crystal's structure and ground state.", "The crystal's relaxation moved far from the starting structure.", "Its volume ends 8% smaller than in the measured structure from which it began. The calculation leaves out thermal and zero-point expansion."]}, "run_times": {"this_property": ["Our DFT code, r²SCAN+rVV10 single point with density of states (58 atoms, 36 k-points, 288-point k-mesh for the density of states): 2.5 min on 16 vCPUs (Intel Xeon)."]}}